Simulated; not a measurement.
{"formula": "Y5Si2As2", "space_group": "Cmce", "property": "electric field gradients and quadrupole couplings", "method": {"name": "r²SCAN", "program": "dft", "known_error": "In our tests on 74 crystals, 83 quadrupole couplings of various elements lay typically 10% from the measured ones, and within 25% four times in five, though small ones can be far off."}, "notes": ["The gradients are for atoms at rest. Vzz is the tensor's principal value of largest size. A coupling is the size of eQVzz/h, for the isotope's tabulated quadrupole moment Q (Stone, IAEA, INDC(NDS)-0833, 2021). A site's number counts its element's sites in the structure's order."], "caution": "Some of these results are doubtful; see the notes after them.", "structure": {"cell": {"a": 14.546, "b": 7.614, "c": 7.663}, "sites": [["Y", "4a", 0, 0, 0], ["Y", "16g", 0.1351, 0.1698, 0.3337], ["Si", "8f", 0, 0.1234, 0.6234], ["As", "8d", 0.2017, 0, 0]], "relaxed_in": "r²SCAN", "starting_structure": "a calculated one from the Alexandria database"}, "values": {"sites": {"Y1": {"Vzz_1e21_V_per_m2": 4.13, "asymmetry": 0.07}, "Y2": {"Vzz_1e21_V_per_m2": 2.99, "asymmetry": 0.28}, "Si": {"Vzz_1e21_V_per_m2": 3.25, "asymmetry": 0.08}, "As": {"Vzz_1e21_V_per_m2": -2.19, "asymmetry": 0.76, "Vzz_axis": "along a (towards a neighbouring Y)", "isotope": "75As", "quadrupole_coupling_size_MHz": 16.5, "highest_NQR_line_MHz": 9.0}}}, "ground_state": {"method": "r²SCAN", "program": "dft", "energy_above_hull_meV_per_atom": 34, "magnetic_order": "none"}, "notes_on_the_results": {"notes": ["By Löwdin's projections, As's p orbital along the axis of Vzz holds 1.36 electrons, and the two across it 1.35 each on average. These counts move charge from anions to cations, so they compare only between sites with like neighbours, and to about 0.03 electron. In our tests an imbalance of under 0.2 electron followed the gradient poorly.", "At Y1, Y2 and Si, a coarser mesh of k-points may change the gradient by up to a quarter, or by 0.04 × 10²¹ V/m² where it is small."]}, "run_times": {"this_property": ["r²SCAN single point with electric field gradients, 2 runs (18 atoms): 16 s (240 k-points) and 22 s (560 k-points) on 16 vCPUs (AMD EPYC).", "r²SCAN single point (18 atoms, 240 k-points): 20 s on 16 vCPUs (AMD EPYC).", "Together these used 15 vCPU-minutes."]}}